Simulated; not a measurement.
{"formula": "CuSbBO5", "space_group": "C2/c", "property": "magnetic ground state among collinear orders", "method": {"name": "r²SCAN", "program": "dft", "known_error": "On insulators without a U in our tests, it told rightly whether a magnet has a net moment or is an antiferromagnet in 124 of 135, missed measured ordered moments by 0.4 μB on average, and gave an order to 9 of 22 that really have none. Its competing phases and elements may have used any of our builds. Put on one zero, their energies agreed within 0.13 meV per atom in nine of ten, but about one magnetic run in fifty ended in another state."}, "notes": ["The moments are spins alone, and a site's is that within a sphere whose radius is about 0.4 of its atom's shortest bond.", "A label such as O3 counts that element's sites, in the structure's order.", "The values with spin–orbit coupling rest on a further run, with no atom moved and the spins started along c. All the others leave it out."], "caution": "Some of these results are doubtful; see the notes after them.", "values": {"magnetic_order": "antiferromagnetic", "kind_of_order_is_decided_in_this_method": true, "net_moment_μB_per_formula_unit": 0.0, "site_moments_μB": {"Cu": [0.65, -0.65], "O3": [0.1, -0.1]}, "with_spin_orbit": {"sizes_of_spin_moments_μB": {"Cu": 0.65}}, "without_it_on_the_same_k_points": {"sizes_of_spin_moments_μB": {"Cu": 0.65}}, "list_of_orders": [{"order": "the ground state's order (spins opposed in all of the Cu–Cu pairs at 3.94 Å and all at 4.25 Å)", "energy_meV_per_magnetic_atom": -2.6}, {"order": "spins opposed in half of the Cu–Cu pairs at 3.94 Å and none at 4.25 Å", "energy_meV_per_magnetic_atom": -2.5}, {"order": "spins opposed in none of the Cu–Cu pairs at 3.94 Å and all at 4.25 Å", "energy_meV_per_magnetic_atom": -2.4}, {"order": "spins opposed in half of the Cu–Cu pairs at 3.94 Å and half at 4.25 Å", "energy_meV_per_magnetic_atom": -1.8}, {"order": "parallel spins", "energy_meV_per_magnetic_atom": 0}]}, "structure": {"cell": {"a": 6.759, "b": 7.81, "c": 7.136, "beta": 117.69}, "sites": [["Cu", "4e", 0, 0.3526, 0.25], ["Sb", "4a", 0, 0, 0], ["B", "4e", 0, 0.6776, 0.25], ["O", "4e", 0, 0.1082, 0.25], ["O", "8f", 0.0855, 0.2242, 0.6321], ["O", "8f", 0.1737, 0.4523, 0.891]], "relaxed_in": "r²SCAN", "starting_structure": "a calculated one from the Alexandria database"}, "ground_state": {"method": "r²SCAN", "program": "dft", "energy_above_hull_meV_per_atom": 92}, "notes_on_the_results": {"notes": ["By their coarse meshes of k-points, the list's energies can be several meV off.", "Spins are opposed in all of the Cu–Cu pairs at 3.94 Å and in all at 4.25 Å. The spins form alternating (001) layers, 3.2 Å apart.", "This is the lowest state found from 11 collinear starts. The list's distances and energies, per Cu, are from rougher runs with fewer k-points, on the structure relaxed from parallel spins. With the full k-points, and relaxed only where that promised a gain, this state lies 2.6 meV per Cu below parallel spins. Relaxing this order promised next to no gain, so its structure is the one to which the parallel start relaxed. The list leaves out further states, from −1.6 up.", "Without a U, the gap in r²SCAN of a compound with moments on an open d shell can be several times too narrow."]}}